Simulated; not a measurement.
{"formula": "MgNiP4O12", "space_group": "C2/c", "property": "magnetic ground state among collinear orders", "method": {"name": "r²SCAN+U (U = 2.4 eV on Ni)", "program": "dft", "known_error": "On oxides and halides with a U in our tests, it told rightly whether a magnet has a net moment or is an antiferromagnet in 158 of 184, missed measured ordered moments by 0.3 μB on average, and gave an order to 10 of 11 that really have none. Its competing phases and elements may have used one too. Put on one zero, their energies agreed within 0.13 meV per atom in nine of ten, but about one magnetic run in fifty ended in another state."}, "notes": ["The moments are spins alone, and a site's is that within a sphere whose radius is about 0.4 of its atom's shortest bond.", "In our tests on oxides of divalent Mn or Ni, the gap in r²SCAN with a U was mostly too narrow, by up to 1.8 eV."], "caution": "Some of these results are doubtful; see the notes after them.", "structure": {"cell": {"a": 11.687, "b": 8.248, "c": 9.934, "beta": 118.73}, "sites": [["Mg", "4e", 0, 0.554, 0.25], ["Ni", "4c", 0.25, 0.25, 0], ["P", "8f", 0.0093, 0.2382, 0.4774], ["P", "8f", 0.197, 0.0091, 0.6973], ["O", "8f", 0.0293, 0.3811, 0.4035], ["O", "8f", 0.049, 0.2581, 0.9169], ["O", "8f", 0.0745, 0.1064, 0.1507], ["O", "8f", 0.1458, 0.1469, 0.5682], ["O", "8f", 0.2009, 0.4175, 0.8233], ["O", "8f", 0.2341, 0.076, 0.8499]], "relaxed_in": "r²SCAN+U (U = 2.4 eV on Ni)", "starting_structure": "a calculated one from the Materials Project"}, "values": {"magnetic_order": "antiferromagnetic", "kind_of_order_is_decided_in_this_method": true, "net_moment_μB_per_formula_unit": 0.0, "site_moments_μB": {"Ni": [1.74, -1.74]}, "list_of_orders": [{"order": "the ground state's order (spins opposed in all of the Ni–Ni pairs at 5.56 Å, all at 6.46 Å and none at 7.15 Å)", "energy_meV_per_magnetic_atom": -2.3}, {"order": "spins opposed in none of the Ni–Ni pairs at 5.56 Å, all at 6.46 Å and all at 7.15 Å", "energy_meV_per_magnetic_atom": -2.3}, {"order": "spins opposed in half of the Ni–Ni pairs at 5.56 Å, half at 6.46 Å and none at 7.15 Å", "energy_meV_per_magnetic_atom": -1.1}, {"order": "spins opposed in half of the Ni–Ni pairs at 5.56 Å, half at 6.46 Å and all at 7.15 Å", "energy_meV_per_magnetic_atom": -1.1}, {"order": "parallel spins", "energy_meV_per_magnetic_atom": 0}]}, "ground_state": {"method": "r²SCAN+U", "program": "dft", "energy_above_hull_meV_per_atom": 0}, "notes_on_the_results": {"notes": ["By their coarse meshes of k-points, the list's energies can be several meV off.", "Spins are opposed in all of the Ni–Ni pairs at 5.56 Å and in all at 6.46 Å. The spins form alternating (001) layers, 4.4 Å apart.", "This is the lowest state found from seven collinear starts. The list's distances and energies, per Ni, are from rougher runs with fewer k-points, on the structure relaxed from parallel spins. With the full k-points, and relaxed only where that promised a gain, this state lies 2.3 meV per Ni below parallel spins. Relaxing this order promised next to no gain, so its structure is the one to which the parallel start relaxed. The list leaves out further states, from 0.0 up."]}}